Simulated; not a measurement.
{"formula": "CsSn2(AsO4)3", "space_group": "R-3c", "property": "band gap", "method": {"name": "HSE06, without phonons or spin–orbit coupling, but for the values that name the coupling", "program": "dft", "known_error": "In our tests on crystals other than halides to which it gave 4 to 6 eV, HSE06 missed 14 measured band gaps by 0.4 eV on average, nearly always too narrow, and 28 edges of absorption by as much, either way."}, "notes": ["The change that spin–orbit coupling makes to the gap is from HSE06 made self-consistent with it."], "values": {"band_gap_eV": 4.25, "gap_type": "direct", "valence_top_at": "Γ", "conduction_bottom_at": "Γ", "least_direct_gap_eV": 4.25, "band_gap_with_spin_orbit_eV": 4.25, "least_direct_gap_with_spin_orbit_eV": 4.25}, "structure": {"cell": {"a": 8.7, "c": 25.483}, "sites": [["Cs", "6b", 0, 0, 0], ["Sn", "12c", 0, 0, 0.153], ["As", "18e", 0.2766, 0, 0.25], ["O", "36f", 0.0355, 0.1967, 0.8974], ["O", "36f", 0.0856, 0.2199, 0.1991]], "relaxed_in": "r²SCAN", "starting_structure": "a calculated one from the Materials Cloud three-dimensional crystals database, as copied in the data set Massive Atomic Diversity"}, "ground_state": {"method": "r²SCAN", "program": "dft", "energy_above_hull_meV_per_atom": 0, "band_gap_eV": 3.08, "band_gap_with_spin_orbit_eV": 3.09, "magnetic_order": "none"}, "run_times": {"this_property": ["HSE06 single point with band energies (36 atoms, 16 k-points, bands at 2 k-points): 32 s on 16 vCPUs (AMD EPYC).", "HSE06 single point (36 atoms, 2×2×2 k-mesh): 13 s on 16 vCPUs (AMD EPYC).", "HSE06+SOC single point (36 atoms, 2×2×2 k-mesh): 57 s on 32 vCPUs (AMD EPYC).", "Together these used 42 vCPU-minutes."]}}